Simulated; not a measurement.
{"material": "amorphous Ta₆₁Ti₂₆La₁₃ oxide", "nominal_atomic_percent": {"La": 4.01, "O": 69.14, "Ta": 18.83, "Ti": 8.02}, "how_its_cells_were_made": "The learned potential PET-MAD-S 1.6 cooled 6 melts of about 99 atoms (starting temperature 3800 to 4400 K) at 85 to 97 K/ps, with its pressure corrected to DFT's, to 45% of their starting temperature, and then to 300 K in a few ps. VASP, in r²SCAN+rVV10 without spin, then relaxed each glass's atoms and volume at 0 K. Springs kept the hot anions from pairing. So fast a quench leaves more disorder than a real glass has, and the composition may really crystallise or unmix.", "cell": "Number 1 of 6. One cell's values scatter about the glass's.", "atoms_in_the_cell": {"La": 4, "O": 67, "Ta": 18, "Ti": 8}, "structure": {"method": "A learned potential's quench, last relaxed in r²SCAN+rVV10 by our DFT code.", "cubic_cell_side_angstrom": 10.813, "positions_angstrom": {"La": [[7.63, 8.13, 3.1], [0.5, 6.63, 2.84], [10.76, 1.57, 5.65], [6.4, 7.26, 10.1]], "O": [[8.6, 0.46, 4.81], [7.33, 5.22, 9.11], [2.4, 7.68, 4.99], [3.0, 0.06, 1.38], [6.49, 4.21, 2.95], [6.29, 3.97, 0.59], [5.32, 1.58, 1.63], [9.21, 0.41, 10.01], [3.79, 9.35, 6.55], [5.57, 7.14, 3.76], [8.2, 8.97, 10.17], [8.51, 5.87, 3.54], [0.1, 5.5, 4.99], [3.79, 0.68, 8.37], [4.24, 2.46, 6.41], [1.43, 6.18, 7.35], [4.97, 7.23, 7.19], [4.75, 0.68, 4.35], [9.2, 3.3, 4.89], [4.64, 2.68, 9.64], [8.86, 4.26, 0.01], [10.55, 1.34, 3.1], [1.89, 0.59, 3.97], [2.35, 0.82, 6.22], [1.27, 5.48, 0.85], [0.79, 9.0, 3.26], [0.56, 10.71, 0.91], [6.71, 2.36, 5.33], [5.97, 3.54, 7.72], [3.02, 6.2, 2.69], [1.01, 2.74, 1.15], [9.24, 5.3, 7.12], [8.25, 2.55, 1.97], [10.67, 3.1, 9.71], [6.95, 5.05, 5.66], [8.8, 10.35, 1.77], [8.88, 2.67, 8.07], [9.98, 4.65, 2.09], [9.12, 8.1, 4.97], [10.48, 5.73, 9.49], [6.71, 1.06, 9.17], [2.94, 9.65, 9.59], [7.48, 6.44, 1.21], [3.56, 9.42, 3.49], [9.14, 0.07, 7.49], [5.94, 9.3, 8.85], [4.74, 7.04, 0.99], [3.28, 5.35, 6.1], [2.41, 7.98, 1.21], [1.76, 3.2, 4.81], [6.41, 9.29, 5.17], [2.37, 6.74, 9.73], [6.8, 0.25, 3.14], [5.46, 9.24, 1.89], [0.63, 3.41, 7.13], [1.89, 8.47, 7.72], [0.41, 8.7, 10.16], [6.0, 0.24, 6.91], [3.13, 2.22, 2.73], [7.71, 8.92, 7.33], [4.54, 3.47, 4.19], [10.15, 7.93, 7.72], [4.58, 5.55, 9.81], [0.38, 9.89, 5.83], [0.84, 0.56, 8.39], [3.7, 4.23, 1.08], [9.75, 7.98, 1.51]], "Ta": [[0.72, 7.18, 8.91], [8.82, 5.02, 5.25], [9.06, 4.42, 8.81], [3.19, 5.97, 0.52], [3.29, 1.97, 4.8], [9.53, 9.09, 6.45], [5.68, 9.01, 6.94], [4.18, 7.71, 2.78], [7.74, 10.38, 8.84], [8.66, 1.04, 2.83], [2.03, 9.54, 0.32], [7.95, 4.7, 1.78], [1.41, 4.65, 6.06], [4.96, 3.32, 2.16], [2.41, 10.49, 7.75], [1.48, 1.26, 2.11], [3.06, 7.24, 6.67], [6.63, 0.49, 5.07]], "Ti": [[10.8, 4.19, 0.52], [9.7, 9.38, 0.46], [5.68, 3.76, 5.81], [5.69, 4.15, 9.63], [5.22, 1.81, 8.16], [10.13, 1.54, 8.95], [4.79, 10.79, 2.47], [1.83, 9.53, 4.47]]}}, "density": {"method": "The volume that VASP's r²SCAN+rVV10 gave after the learned potential's quench.", "known_error": "It was 4% from the measured density (root mean square) in 45 oxide glasses and dense films.", "g_per_cm3": 6.92}, "thermal_conductivity": {"method": "Calculated by the harmonic theory of Allen and Feldman, in r²SCAN+rVV10 without spin, by our plane-wave PAW DFT code. That relaxed the cell's atoms again at its volume, to 0.003 eV/Å, and found its force constants by perturbation theory, at 500 eV and Γ. They were interpolated to 4×4×4 wavevectors, with the long-ranged forces of the Born charges. A mode's diffusivity sums its couplings to the others by the heat flux, and we gave that sum's delta function a Gaussian's standard deviation of 1.2 meV, which is four spacings of the lower half of the modes. The modes have Bose–Einstein statistics, and the structure is frozen at every temperature. Anharmonicity, the long free paths of sound waves, any electrons' heat and a film's interfaces are left out.", "known_error": "It usually reads low, and it failed its check on films. For about 55 bulk oxide glasses at room temperature, it gave a median 0.8 of the measured value, and 0.65 to 1.1 for eight in ten. About a quarter of those were measured as diffusivities, which we multiplied by our own heat capacities. For 19 oxide and nitride films the median was 0.8 too, but that range was 0.5 to 1.6, and it predicted the changes between one laboratory's films no better than assuming none. In–Zn and In–Ga–Zn oxides read 0.45 to 0.75, and no oxide of Hf or Zr could be checked. Other temperatures are nearly unchecked, and the cold values can be much lower still, as Si₃N₄'s was at 100 K.", "at_300_k_w_per_m_k": 0.776, "along_x_y_and_z_at_300_k_w_per_m_k": [0.836, 0.746, 0.746], "by_temperature_w_per_m_k": {"100 K": 0.388, "150 K": 0.532, "200 K": 0.639, "250 K": 0.718, "300 K": 0.776, "400 K": 0.851, "500 K": 0.894, "600 K": 0.92}}, "dielectric_response": {"method": "Perturbation theory in r²SCAN+rVV10 by our DFT code, on a shifted 2×2×2 mesh, with the ions' part from the harmonic modes at Γ. One soft mode can dominate that part in a cell.", "known_error": "These weren't themselves checked against measurements. In 356 oxide cells both constants were a median 2% above those of a method in VASP, whose static constant erred by about 25% against measured oxides. That one was 1.6 to 1.8 times too high for five of nine films with much La or Zr, and only 0.4 to 0.6 of the four highest measured constants, those of Nb₂O₅, SrTa₂O₆, LaLuO₃ and a bismuth borate.", "electronic_dielectric_constant": 4.62, "static_dielectric_constant": 20.5, "mean_born_charges_e": {"La": 4.6, "O": -2.48, "Ta": 5.97, "Ti": 5.01}}, "run_times": ["r²SCAN+rVV10 relaxation, perturbation theory with a field and Allen–Feldman sums in our DFT code (97 atoms): 571 s on 16 vCPUs (AMD EPYC)."]}